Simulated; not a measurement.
{"formula": "Al2Se3", "space_group": "Cc", "property": "point defect", "of": {"defect": "As on Se's site", "site": ["Se", "4a", 0.1586, 0.0792, 0.3837]}, "method": {"name": "r²SCAN+rVV10 supercell at one k-point, searched from several starting structures in PBEsol, corrected for its size, and set against HSE06's band edges", "program": "VASP 6.6.1, with our DFT code for the band edges and the permittivity, and pydefect 0.10.1 for the correction", "known_error": "Twenty-four acceptors' levels were 0.26 eV from measured ones on average, and mostly too deep; formation energies were 0.5 eV off for Schottky and Frenkel pairs, nearly all in halides, and a like calculation of neutral oxygen vacancies was 0.8 eV off."}, "notes": ["The remaining notes are on the crystal's structure and ground state.", "A crystal with this formula and space group has been made, but this one began from another, predicted structure, and needn't have the same arrangement of atoms.", "The gap in r²SCAN+rVV10 is typically 20 to 30% too narrow, by our tests."], "caution": "Some of these results are doubtful; see the notes after them.", "values": {"host_band_gap_eV": 2.97, "stable_charges": [1, 0, -1], "transition_levels": [{"charges": "+1/0", "above_valence_band_eV": 0.58, "below_conduction_band_eV": 2.38}, {"charges": "0/-1", "above_valence_band_eV": 0.97, "below_conduction_band_eV": 2.0}], "formation_energy_with_fermi_level_at_valence_band_top_eV": {"+1": 0.58, "0": 1.17, "-1": 2.14}, "formation_energy_with_fermi_level_in_mid_gap_eV": 0.65, "growth_for_these_energies": {"favours_the_defect": "most", "chemical_potentials_from_elements_at_0_K_eV": {"As": 0.0, "Se": -0.84}, "in_equilibrium_with": ["elemental As", "solid AlAs from the Materials Project"]}, "unpaired_electrons": {"+1": 0, "0": 1, "-1": 0}, "capture_of_a_carrier": {"charge_before": 0, "captures": "electron", "zero_phonon_line_eV": 2.0, "relaxation_energy_eV": 0.61, "mean_phonon_energy_meV": 30, "huang_rhys_factor": 20.4, "classical_barrier_to_nonradiative_capture_eV": 0.79, "emission_peak_if_radiative_eV": 1.39, "emission_width_at_300_K_eV": 0.44}}, "structure": {"cell": {"a": 6.68, "b": 11.725, "c": 6.656, "beta": 108.64}, "sites": [["Al", "4a", 0, 0.0847, 0], ["Al", "4a", 0.0314, 0.2525, 0.5026], ["Se", "4a", 0.1352, 0.4152, 0.3644], ["Se", "4a", 0.1457, 0.2542, 0.8877], ["Se", "4a", 0.1586, 0.0792, 0.3837]], "relaxed_in": "r²SCAN+rVV10", "starting_structure": "a calculated one from the Alexandria database"}, "ground_state": {"method": "r²SCAN+rVV10", "program": "our DFT code", "energy_above_hull_meV_per_atom": 5, "magnetic_order": "none"}, "notes_on_the_results": {"notes": ["Charges from +1 to −1 were calculated, in a supercell of 50 atoms whose images lie 10.8 Å apart. There, at one mean-value k-point, away from Γ, VASP relaxed twelve defect structures with PBEsol, and then, with r²SCAN+rVV10, the best at each charge that the defect held. A relaxation stops, often at its first step in the second functional, once it is predicted to gain under 4 meV more in the first or 8 meV in the second, and that gain is counted. One that runs out of steps may have up to 50 meV left. The size correction (after Kumagai and Oba) uses a static permittivity of 7.6 to 8.9 by axis. Of three sites it is on the one that is lowest at a charge of −1, by 0.02 and 0.80 eV in PBEsol. Its other charges were started only there, and on another site its levels may differ.", "Aligned by the mean electrostatic potential, HSE06's valence-band top lies 0.35 eV below r²SCAN+rVV10's, and its conduction-band bottom 0.14 eV above r²SCAN+rVV10's, whose gap is 2.48 eV with the supercell's settings. Unless it is said below, a deep level stays put while those edges move, so its depth changes by that edge's shift.", "At a charge of −1, it has 3 Al at 2.39 Å, where Se had 3 Al at 2.43 Å. At a charge of 0, with one unpaired electron and 62% of the atoms' spin on one As, it has 3 Al at 2.43 Å, where Se had 3 Al at 2.43 Å. At a charge of +1, it has 3 Al at 2.40 to 2.49 Å and 1 Se at 2.54 Å, where Se had 3 Al at 2.43 Å, and lies 0.7 Å off the site, and one Se atom has moved 1.0 Å towards the defect's site.", "At a charge of 0 the defect can capture an electron from the conduction-band bottom, which frees 2.00 eV. The atoms then move, by 4.2 amu^½ Å in mass-weighted distance, and give 0.61 eV to phonons, so the emission peaks at 1.39 eV. Of that relaxation, 0.11 eV is the correction for the cell's size, mostly for the ions' polarisation beyond it. The motion and its forces are only those within the cell. By the forces that set off that motion, the phonons' mean energy is 30 meV, and so the Huang–Rhys factor is 20. That makes the band 0.32 eV wide at half its height in the cold, and 0.44 eV at 300 K. The two states' parabolas cross 0.79 eV up, which is the classical barrier to capture without light. Any error in HSE06's gap passes into these energies. Stiff modes rule the phonons' mean energy, so the Huang–Rhys factor is a lower bound. In our tests in GaN, this method's emission peaks were 0.15 to 0.9 eV too low.", "With the Fermi level less than 0.83 eV below the conduction-band bottom its energy is below zero, so it would form until it had pushed the Fermi level back.", "Only the nearest neighbours are listed, so longer bonds may be left out. HSE06 often makes so wide a gap too narrow, by a few tenths of an eV or, in the widest, by over 2 eV, so levels may lie further from one edge or both than is given, and one just inside the true gap may be missed. The edges' error also passes into the formation energies of charged states, and of those with a shallow or localised carrier.", "The remaining notes are on the crystal's structure and ground state.", "The crystal lies 5 meV per atom above another structure of this formula, one built by analogy with a form of GaCrSe₃, in space group Pnma."]}, "run_times": {"this_property": ["Our DFT code, r²SCAN single point, 2 runs (10 atoms): 12 s (36 k-points) and 28 s (180 k-points) on 4 vCPUs (AMD EPYC).", "Our DFT code, r²SCAN single point with band energies (10 atoms, 36 k-points, bands at 97 k-points): 10 s on 16 vCPUs (AMD EPYC).", "Our DFT code, r²SCAN single point with band energies, 2 runs (10 atoms): 12 s (36 k-points, bands at 11 k-points) and 21 s (80 k-points, bands at 4 k-points) on 4 vCPUs.", "Our DFT code, HSE06 single point (10 atoms, 36 k-points): 47 s on 16 vCPUs (Intel Xeon).", "Our DFT code, r²SCAN DFPT Γ-point phonons, permittivity and Born charges with their ground state (10 atoms, 4×4×4 k-mesh, further k-points of its own for the field's response): 72 s on 16 vCPUs (Intel Xeon).", "pydefect, finite-size charge corrections, 13 runs: 2 to 3 s each on 4 vCPUs (AMD EPYC), summing to 28 s.", "Its runs, timed or not, include those on the perfect crystal, and any on an element, but not those behind its hull of competing phases."]}}